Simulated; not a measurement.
{"material": "NiBi₂ on β-Ga₂O₃(100)", "family": "contacts to zinc oxide and gallium oxide", "design": {"semiconductor": "beta-Ga2O3", "face": "(100)", "contact": "NiBi2"}, "name": "NiBi₂ on β-Ga₂O₃(100)", "semiconductor": "beta-Ga2O3", "semiconductor_face": "(100)", "contact": "NiBi2", "contact_structure": "relaxed from COD 4003075", "contact_space_group": "C2/m", "spin": "none, so any magnetic order is left out", "terminating_element": null, "segregated_element": null, "method": "Periodic cells of alternating semiconductor and contact, each with two interfaces and its own orientation of the contact, which takes the strain. The learned potential PET-MAD chose each cell's endings and arrangement. The DFT code then relaxed all but the semiconductor's middle in r²SCAN (PAW, 480 eV). A barrier joins r²SCAN's Fermi level to the bulk's HSE06 band edges through the electrostatic potential in that middle. It and the interface energy are means of the cell's two interfaces. The interface energy is against the bulk semiconductor and the strained contact, whose strain energy is the learned potential's, at the chemical potentials given, which are in the middle of any range that is left free, and against the pure element for any added atoms. That with no reservoir has each cell at the potentials that favour it least, of those that the two crystals allow. A relaxation has settled once its forces are under 0.12 eV/Å and the next step promises under 0.03 eV, or once they are under 0.35 eV/Å and two steps have gained under 0.03 eV.", "check_against_measurements": {"summary": "This method failed its comparison with measurements on such contacts. Against published electron barriers of 28 contacts on ZnO and β-Ga₂O₃, it was 0.57 eV off (root mean square), and 0.28 eV too low on average. The difference between two contacts was 0.75 eV off, which is worse than the 0.25 eV of predicting none, as it makes barriers vary with the metal far more than measured ones do. Compounds and interface energies are unchecked. That comparison came before the search was made to favour stoichiometric faces, and a rerun of most of its cases was still worse than predicting none. The calculated gaps of ZnO and β-Ga₂O₃ are only 2.50 and 4.19 eV, against a measured 3.35 (as quoted in Allen's thesis, University of Canterbury, 2008) and 4.88 (as quoted by Mock et al., Physical Review B 96, 245205, 2017), so hole barriers are probably too low. So these values are this method's, and aren't known to be a real contact's.", "properties": {}}, "notes": ["every interface is clean and at 0 K; the search lets the outer 3 to 4 Å of each crystal mix, which for a reactive metal can take up most or all of the contact, as that may be only 11 Å thick", "the search is short and can miss the lowest arrangement, and the barriers have no image lowering or band bending", "the k-mesh is shifted to leave out the zone's centre, so states at a band's very edge aren't sampled; a negative barrier means that the Fermi level lies in the band, and its size is rough", "in choosing the cells, any more or less O than a stoichiometric face has was priced at whichever end of the semiconductor's range of chemical potentials favours it least"], "caution": "Some of these results are doubtful; see the notes after them.", "electron_barrier_eV": 0.36, "hole_barrier_eV": 3.82, "hse06_band_gap_eV": 4.19, "interface_energy_J_per_m2": 0.82, "interface_energy_with_no_reservoir_J_per_m2": 0.82, "values_are": "means over the cells", "cells_without_a_result": 0, "barrier_standard_error_eV": 0.14, "barrier_standard_error_is": "from the 0.27 eV by which such a contact's cells usually scatter", "chemical_potentials_against_the_elements_eV": {"Ga": -2.61, "O": -1.74, "Ni": 0.02, "Bi": 0.02}, "cells": [{"contact_face": "(100)", "contact_strains_percent": [4.5, -0.2], "area_angstrom2": 70.6, "formula": "Bi36Ga64Ni18O96", "electron_barrier_eV": 0.31, "hole_barrier_eV": 3.87, "interface_energy_J_per_m2": 0.8, "rough_electron_barriers_at_the_semiconductors_upper_and_lower_faces_from_the_field_in_its_middle_eV": [0.41, 0.22], "k_mesh": [6, 2, 1], "largest_force_eV_per_angstrom": 0.101, "relaxation_settled": true, "thickest_mixed_layer_angstrom": 0.0, "contact_atoms": 54, "contact_atoms_over_3.6_angstrom_from_the_semiconductors": 48, "structure_from_the_learned_potential": {"lattice_angstrom": [[0.0, 5.808, 0.0], [-12.153, 0.0, 0.0], [5.027, 1.294, 44.697]], "species": ["Bi", "Bi", "Bi", "Ni", "Ni", "Ni", "Ni", "Ni", "Ni", "Bi", "Bi", "Bi", "Bi", "Bi", "Bi", "O", "O", "O", "O", "O", "O", "O", "O", "Ga", "Ga", "Ga", "Ga", "Ga", "Ga", "Ga", "Ga", "O", "O", "O", "O", "O", "O", "O", "O", "Ga", "Ga", "Ga", "Ga", "Ga", "Ga", "Ga", "Ga", "O", "O", "O", "O", "O", "O", "O", "O", "O", "O", "O", "O", "O", "O", "O", "O", "Ga", "Ga", "Ga", "Ga", "Ga", "Ga", "Ga", "Ga", "O", "O", "O", "O", "O", "O", "O", "O", "Ga", "Ga", "Ga", "Ga", "Ga", "Ga", "Ga", "Ga", "O", "O", "O", "O", "O", "O", "O", "O", "O", "O", "O", "O", "O", "O", "O", "O", "Ga", "Ga", "Ga", "Ga", "Ga", "Ga", "Ga", "Ga", "O", "O", "O", "O", "O", "O", "O", "O", "Ga", "Ga", "Ga", "Ga", "Ga", "Ga", "Ga", "Ga", "O", "O", "O", "O", "O", "O", "O", "O", "O", "O", "O", "O", "O", "O", "O", "O", "Ga", "Ga", "Ga", "Ga", "Ga", "Ga", "Ga", "Ga", "O", "O", "O", "O", "O", "O", "O", "O", "Ga", "Ga", "Ga", "Ga", "Ga", "Ga", "Ga", "Ga", "O", "O", "O", "O", "O", "O", "O", "O", "Bi", "Bi", "Bi", "Bi", "Bi", "Bi", "Ni", "Ni", "Ni", "Ni", "Ni", "Ni", "Bi", "Bi", "Bi", "Bi", "Bi", "Bi", "Bi", "Bi", "Bi", "Bi", "Bi", "Bi", "Ni", "Ni", "Ni", "Ni", "Ni", "Ni", "Bi", "Bi", "Bi", "Bi", "Bi", "Bi", "Bi", "Bi", "Bi"], "cartesian_positions_angstrom": [[-2.517, 4.622, -16.826], [-6.574, 4.622, -16.828], [-10.623, 4.626, -16.817], [-2.52, 1.832, -16.046], [-6.573, 1.832, -16.047], [-10.623, 1.825, -16.051], [-4.549, 0.153, -15.725], [-0.503, 0.156, -15.685], [-8.595, 0.155, -15.688], [-4.545, 2.765, -14.586], [-8.599, 2.763, -14.586], [-0.491, 2.762, -14.583], [-2.538, 0.127, -13.915], [-6.564, 0.127, -13.916], [-10.626, 0.126, -13.909], [-7.591, 1.681, -11.025], [-1.52, 1.68, -11.027], [-4.556, 1.687, -11.019], [-10.632, 1.678, -11.026], [-4.557, 4.211, -11.005], [-1.52, 4.207, -10.997], [-7.595, 4.208, -10.996], [-10.634, 4.206, -10.994], [-0.003, 2.944, -10.72], [-6.075, 2.948, -10.714], [-9.112, 2.944, -10.719], [-3.04, 2.947, -10.714], [-4.556, 0.048, -10.091], [-1.518, 0.046, -10.083], [-7.593, 0.047, -10.083], [-10.632, 0.044, -10.076], [-6.073, 0.062, -9.045], [-3.038, 0.06, -9.045], [0.0, 0.06, -9.042], [-9.112, 0.062, -9.042], [0.0, 2.911, -8.84], [-6.076, 2.912, -8.836], [-3.037, 2.913, -8.837], [-9.114, 2.91, -8.839], [-10.633, 2.947, -7.8], [-4.557, 2.946, -7.798], [-1.518, 2.947, -7.798], [-7.595, 2.947, -7.798], [-6.076, 5.768, -7.06], [-3.038, 5.768, -7.061], [-0.0, 5.768, -7.058], [-9.114, 5.768, -7.058], [-10.633, 4.57, -6.986], [-1.518, 4.57, -6.983], [-4.556, 4.569, -6.983], [-7.595, 4.569, -6.983], [-4.557, 1.344, -6.885], [-10.633, 1.345, -6.886], [-1.518, 1.345, -6.885], [-7.595, 1.345, -6.885], [-3.037, 0.157, -5.061], [0.001, 0.156, -5.061], [-9.115, 0.156, -5.061], [-6.076, 0.157, -5.061], [-3.038, 2.77, -4.931], [0.0, 2.77, -4.931], [-9.115, 2.77, -4.931], [-6.076, 2.77, -4.931], [-1.519, 1.561, -4.864], [-10.634, 1.561, -4.864], [-7.596, 1.561, -4.864], [-4.557, 1.561, -4.864], [-3.038, 4.38, -4.054], [0.0, 4.38, -4.054], [-9.115, 4.38, -4.054], [-6.076, 4.38, -4.054], [-1.519, 4.423, -3.02], [-10.634, 4.423, -3.02], [-7.596, 4.423, -3.02], [-4.557, 4.423, -3.02], [-1.519, 1.426, -2.931], [-10.634, 1.426, -2.931], [-7.596, 1.426, -2.931], [-4.557, 1.426, -2.931], [0.0, 1.469, -1.897], [-9.115, 1.469, -1.897], [-6.076, 1.469, -1.897], [-3.038, 1.469, -1.897], [-1.519, 4.288, -1.087], [-10.634, 4.288, -1.087], [-7.596, 4.288, -1.087], [-4.557, 4.288, -1.087], [0.0, 3.079, -1.02], [-9.115, 3.079, -1.02], [-6.076, 3.079, -1.02], [-3.038, 3.079, -1.02], [0.0, 5.69, -0.913], [-9.115, 5.69, -0.913], [-6.076, 5.69, -0.913], [-3.038, 5.69, -0.913], [-1.519, 4.504, 0.913], [-10.634, 4.504, 0.913], [-7.596, 4.504, 0.913], [-4.557, 4.504, 0.913], [-1.519, 1.308, 1.02], [-10.634, 1.308, 1.02], [-7.596, 1.308, 1.02], [-4.557, 1.308, 1.02], [0.0, 0.099, 1.087], [-9.115, 0.099, 1.087], [-6.076, 0.099, 1.087], [-3.038, 0.099, 1.087], [-1.519, 2.918, 1.897], [-10.634, 2.918, 1.897], [-7.596, 2.918, 1.897], [-4.557, 2.918, 1.897], [0.0, 2.961, 2.931], [-9.115, 2.961, 2.931], [-6.076, 2.961, 2.931], [-3.038, 2.961, 2.931], [0.0, 5.772, 3.02], [-9.115, 5.772, 3.02], [-6.076, 5.772, 3.02], [-3.038, 5.772, 3.02], [-10.634, 0.006, 4.054], [-7.596, 0.006, 4.054], [-4.557, 0.006, 4.054], [-1.519, 0.006, 4.054], [0.0, 2.826, 4.864], [-9.115, 2.826, 4.864], [-6.076, 2.826, 4.864], [-3.038, 2.826, 4.864], [-10.634, 1.616, 4.931], [-7.596, 1.616, 4.931], [-4.557, 1.616, 4.931], [-1.519, 1.616, 4.931], [-10.633, 4.229, 5.059], [-7.596, 4.229, 5.06], [-4.558, 4.229, 5.059], [-1.519, 4.229, 5.058], [-3.039, 3.042, 6.881], [0.001, 3.042, 6.88], [-9.114, 3.042, 6.884], [-6.078, 3.041, 6.884], [-3.041, 5.622, 6.977], [-0.001, 5.622, 6.976], [-9.115, 5.625, 6.982], [-6.078, 5.625, 6.982], [-1.521, 4.426, 7.059], [-10.634, 4.426, 7.061], [-4.561, 4.426, 7.062], [-7.597, 4.426, 7.064], [-3.04, 1.438, 7.79], [-12.149, 1.438, 7.789], [-6.078, 1.44, 7.799], [-9.11, 1.44, 7.798], [-1.518, 1.47, 8.821], [-10.633, 1.471, 8.828], [-4.556, 1.471, 8.829], [-7.595, 1.472, 8.838], [-1.521, 4.321, 9.04], [-10.635, 4.323, 9.044], [-4.56, 4.323, 9.044], [-7.597, 4.325, 9.048], [-3.039, 4.337, 10.086], [-0.002, 4.338, 10.085], [-9.117, 4.343, 10.091], [-6.077, 4.342, 10.092], [-1.521, 1.448, 10.695], [-10.63, 1.451, 10.706], [-4.562, 1.45, 10.707], [-7.596, 1.452, 10.721], [-3.034, 0.178, 10.991], [-0.003, 0.179, 10.989], [-9.119, 0.18, 11.001], [-6.071, 0.179, 11.0], [-3.038, 2.701, 11.015], [-0.005, 2.7, 11.013], [-9.12, 2.706, 11.017], [-6.076, 2.706, 11.018], [-7.63, 0.899, 14.148], [-3.592, 0.905, 14.141], [-11.673, 0.906, 14.142], [-5.612, 4.074, 14.806], [-9.66, 4.073, 14.807], [-1.56, 4.063, 14.814], [-1.559, 0.892, 15.894], [-5.615, 0.884, 15.926], [-9.653, 0.885, 15.921], [-7.638, 5.017, 16.27], [-3.587, 5.022, 16.263], [-11.69, 5.022, 16.263], [-7.634, 2.224, 17.058], [-3.586, 2.217, 17.054], [-11.682, 2.216, 17.054], [-1.561, 5.179, 18.058], [-5.609, 5.164, 18.068], [-9.668, 5.166, 18.067], [-1.559, 1.876, 20.464], [-5.611, 1.87, 20.465], [-9.659, 1.871, 20.464], [-3.584, 4.925, 21.361], [-7.635, 4.923, 21.362], [-11.686, 4.924, 21.363], [-3.586, 2.01, 22.266], [-7.637, 2.009, 22.267], [-11.687, 2.014, 22.264], [-1.561, 0.315, 22.654], [-5.613, 0.311, 22.658], [-9.664, 0.313, 22.656], [-1.56, 3.208, 23.56], [-5.61, 3.207, 23.561], [-9.661, 3.208, 23.561], [-3.586, 0.449, 24.458], [-7.639, 0.449, 24.459], [-11.69, 0.455, 24.456], [-3.572, 2.957, 26.846], [-7.619, 2.956, 26.847], [-11.672, 2.976, 26.841]]}, "structure_relaxed_in_r2scan": {"lattice_angstrom": [[0.0, 5.808, 0.0], [-12.153, 0.0, 0.0], [5.021, 1.3, 44.542]], "species": ["Bi", "Bi", "Bi", "Ni", "Ni", "Ni", "Ni", "Ni", "Ni", "Bi", "Bi", "Bi", "Bi", "Bi", "Bi", "O", "O", "O", "O", "O", "O", "O", "O", "Ga", "Ga", "Ga", "Ga", "Ga", "Ga", "Ga", "Ga", "O", "O", "O", "O", "O", "O", "O", "O", "Ga", "Ga", "Ga", "Ga", "Ga", "Ga", "Ga", "Ga", "O", "O", "O", "O", "O", "O", "O", "O", "O", "O", "O", "O", "O", "O", "O", "O", "Ga", "Ga", "Ga", "Ga", "Ga", "Ga", "Ga", "Ga", "O", "O", "O", "O", "O", "O", "O", "O", "Ga", "Ga", "Ga", "Ga", "Ga", "Ga", "Ga", "Ga", "O", "O", "O", "O", "O", "O", "O", "O", "O", "O", "O", "O", "O", "O", "O", "O", "Ga", "Ga", "Ga", "Ga", "Ga", "Ga", "Ga", "Ga", "O", "O", "O", "O", "O", "O", "O", "O", "Ga", "Ga", "Ga", "Ga", "Ga", "Ga", "Ga", "Ga", "O", "O", "O", "O", "O", "O", "O", "O", "O", "O", "O", "O", "O", "O", "O", "O", "Ga", "Ga", "Ga", "Ga", "Ga", "Ga", "Ga", "Ga", "O", "O", "O", "O", "O", "O", "O", "O", "Ga", "Ga", "Ga", "Ga", "Ga", "Ga", "Ga", "Ga", "O", "O", "O", "O", "O", "O", "O", "O", "Bi", "Bi", "Bi", "Bi", "Bi", "Bi", "Ni", "Ni", "Ni", "Ni", "Ni", "Ni", "Bi", "Bi", "Bi", "Bi", "Bi", "Bi", "Bi", "Bi", "Bi", "Bi", "Bi", "Bi", "Ni", "Ni", "Ni", "Ni", "Ni", "Ni", "Bi", "Bi", "Bi", "Bi", "Bi", "Bi", "Bi", "Bi", "Bi"], "cartesian_positions_angstrom": [[-2.52, 4.618, -16.834], [-6.576, 4.619, -16.835], [-10.624, 4.613, -16.828], [-2.52, 1.828, -16.082], [-6.576, 1.83, -16.081], [-10.625, 1.816, -16.092], [-4.548, 0.19, -15.721], [-0.5, 0.188, -15.69], [-8.596, 0.189, -15.692], [-4.548, 2.812, -14.628], [-8.607, 2.812, -14.632], [-0.489, 2.814, -14.632], [-2.537, 0.142, -13.965], [-6.56, 0.14, -13.966], [-10.623, 0.145, -13.96], [-7.594, 1.681, -10.978], [-1.52, 1.681, -10.978], [-4.557, 1.684, -10.978], [-10.634, 1.68, -10.976], [-4.557, 4.201, -10.957], [-1.52, 4.201, -10.955], [-7.594, 4.201, -10.955], [-10.634, 4.2, -10.951], [-0.002, 2.94, -10.721], [-6.075, 2.941, -10.714], [-9.112, 2.94, -10.72], [-3.039, 2.941, -10.714], [-4.557, 0.043, -10.08], [-1.52, 0.042, -10.075], [-7.594, 0.042, -10.075], [-10.634, 0.041, -10.068], [-6.074, 0.058, -9.018], [-3.04, 0.058, -9.018], [-0.001, 0.057, -9.016], [-9.113, 0.057, -9.016], [-0.0, 2.914, -8.824], [-6.075, 2.915, -8.82], [-3.039, 2.915, -8.82], [-9.114, 2.914, -8.824], [-10.634, 2.949, -7.802], [-4.557, 2.95, -7.796], [-1.518, 2.949, -7.8], [-7.596, 2.949, -7.8], [-6.076, 5.766, -7.058], [-3.038, 5.766, -7.058], [-0.0, 5.765, -7.057], [-9.114, 5.765, -7.057], [-10.634, 4.566, -6.959], [-1.519, 4.566, -6.957], [-4.557, 4.567, -6.955], [-7.595, 4.566, -6.957], [-4.557, 1.344, -6.868], [-10.634, 1.345, -6.87], [-1.518, 1.345, -6.869], [-7.596, 1.345, -6.869], [-3.038, 0.164, -5.041], [0.001, 0.163, -5.041], [-9.115, 0.164, -5.041], [-6.077, 0.164, -5.041], [-3.038, 2.77, -4.931], [0.0, 2.77, -4.931], [-9.115, 2.77, -4.931], [-6.076, 2.77, -4.931], [-1.519, 1.561, -4.864], [-10.634, 1.561, -4.864], [-7.596, 1.561, -4.864], [-4.557, 1.561, -4.864], [-3.038, 4.38, -4.054], [0.0, 4.38, -4.054], [-9.115, 4.38, -4.054], [-6.076, 4.38, -4.054], [-1.519, 4.423, -3.02], [-10.634, 4.423, -3.02], [-7.596, 4.423, -3.02], [-4.557, 4.423, -3.02], [-1.519, 1.426, -2.931], [-10.634, 1.426, -2.931], [-7.596, 1.426, -2.931], [-4.557, 1.426, -2.931], [0.0, 1.469, -1.897], [-9.115, 1.469, -1.897], [-6.076, 1.469, -1.897], [-3.038, 1.469, -1.897], [-1.519, 4.288, -1.087], [-10.634, 4.288, -1.087], [-7.596, 4.288, -1.087], [-4.557, 4.288, -1.087], [0.0, 3.079, -1.02], [-9.115, 3.079, -1.02], [-6.076, 3.079, -1.02], [-3.038, 3.079, -1.02], [0.0, 5.69, -0.913], [-9.115, 5.69, -0.913], [-6.076, 5.69, -0.913], [-3.038, 5.69, -0.913], [-1.519, 4.504, 0.913], [-10.634, 4.504, 0.913], [-7.596, 4.504, 0.913], [-4.557, 4.504, 0.913], [-1.519, 1.308, 1.02], [-10.634, 1.308, 1.02], [-7.596, 1.308, 1.02], [-4.557, 1.308, 1.02], [0.0, 0.099, 1.087], [-9.115, 0.099, 1.087], [-6.076, 0.099, 1.087], [-3.038, 0.099, 1.087], [-1.519, 2.918, 1.897], [-10.634, 2.918, 1.897], [-7.596, 2.918, 1.897], [-4.557, 2.918, 1.897], [0.0, 2.961, 2.931], [-9.115, 2.961, 2.931], [-6.076, 2.961, 2.931], [-3.038, 2.961, 2.931], [0.0, 5.772, 3.02], [-9.115, 5.772, 3.02], [-6.076, 5.772, 3.02], [-3.038, 5.772, 3.02], [-10.634, 0.006, 4.054], [-7.596, 0.006, 4.054], [-4.557, 0.006, 4.054], [-1.519, 0.006, 4.054], [0.0, 2.826, 4.864], [-9.115, 2.826, 4.864], [-6.076, 2.826, 4.864], [-3.038, 2.826, 4.864], [-10.634, 1.616, 4.931], [-7.596, 1.616, 4.931], [-4.557, 1.616, 4.931], [-1.519, 1.616, 4.931], [-10.632, 4.222, 5.04], [-7.596, 4.222, 5.04], [-4.56, 4.222, 5.04], [-1.519, 4.222, 5.039], [-3.04, 3.041, 6.865], [0.001, 3.041, 6.865], [-9.113, 3.038, 6.87], [-6.078, 3.038, 6.871], [-3.041, 5.624, 6.953], [0.002, 5.624, 6.953], [-9.113, 5.627, 6.961], [-6.079, 5.627, 6.962], [-1.52, 4.427, 7.059], [-10.631, 4.426, 7.062], [-4.56, 4.426, 7.063], [-7.596, 4.425, 7.066], [-3.042, 1.434, 7.793], [-12.15, 1.434, 7.792], [-6.08, 1.435, 7.808], [-9.111, 1.435, 7.807], [-1.519, 1.466, 8.808], [-10.635, 1.467, 8.821], [-4.556, 1.467, 8.823], [-7.596, 1.467, 8.836], [-1.519, 4.32, 9.014], [-10.633, 4.321, 9.02], [-4.558, 4.321, 9.021], [-7.596, 4.322, 9.027], [-3.037, 4.332, 10.076], [-0.002, 4.332, 10.076], [-9.116, 4.335, 10.086], [-6.075, 4.335, 10.086], [-1.519, 1.441, 10.698], [-10.634, 1.441, 10.716], [-4.558, 1.441, 10.719], [-7.596, 1.441, 10.737], [-3.031, 0.176, 10.949], [-0.007, 0.176, 10.948], [-9.122, 0.176, 10.961], [-6.07, 0.176, 10.962], [-3.033, 2.694, 10.974], [-0.005, 2.694, 10.973], [-9.12, 2.696, 10.984], [-6.072, 2.697, 10.985], [-7.632, 0.941, 14.225], [-3.604, 0.942, 14.216], [-11.668, 0.941, 14.215], [-5.609, 4.072, 14.888], [-9.662, 4.07, 14.889], [-1.559, 4.067, 14.892], [-1.559, 0.895, 15.934], [-5.616, 0.896, 15.98], [-9.653, 0.896, 15.975], [-7.636, 5.07, 16.331], [-3.586, 5.081, 16.328], [-11.685, 5.083, 16.329], [-7.635, 2.275, 17.109], [-3.58, 2.269, 17.096], [-11.689, 2.269, 17.095], [-1.558, 5.164, 18.114], [-5.606, 5.134, 18.118], [-9.665, 5.138, 18.12], [-1.559, 1.839, 20.425], [-5.609, 1.826, 20.434], [-9.66, 1.828, 20.429], [-3.582, 4.91, 21.341], [-7.636, 4.908, 21.341], [-11.689, 4.912, 21.344], [-3.584, 1.987, 22.186], [-7.635, 1.983, 22.189], [-11.686, 1.994, 22.182], [-1.559, 0.314, 22.66], [-5.61, 0.301, 22.665], [-9.66, 0.306, 22.664], [-1.56, 3.226, 23.49], [-5.61, 3.223, 23.488], [-9.658, 3.224, 23.487], [-3.584, 0.482, 24.422], [-7.635, 0.479, 24.427], [-11.686, 0.494, 24.418], [-3.579, 3.013, 26.668], [-7.628, 3.01, 26.666], [-11.68, 3.037, 26.672]]}}, {"contact_face": "(100)", "contact_strains_percent": [4.5, -0.2], "area_angstrom2": 70.6, "formula": "Bi36Ga64Ni18O96", "electron_barrier_eV": 0.33, "hole_barrier_eV": 3.86, "interface_energy_J_per_m2": 0.8, "rough_electron_barriers_at_the_semiconductors_upper_and_lower_faces_from_the_field_in_its_middle_eV": [0.43, 0.22], "k_mesh": [6, 2, 1], "largest_force_eV_per_angstrom": 0.101, "relaxation_settled": true, "thickest_mixed_layer_angstrom": 0.0, "contact_atoms": 54, "contact_atoms_over_3.6_angstrom_from_the_semiconductors": 49, "structure_from_the_learned_potential": {"lattice_angstrom": [[0.0, 5.808, 0.0], [-12.153, 0.0, 0.0], [6.016, 1.421, 44.695]], "species": ["Bi", "Bi", "Bi", "Ni", "Ni", "Ni", "Ni", "Ni", "Ni", "Bi", "Bi", "Bi", "Bi", "Bi", "Bi", "O", "O", "O", "O", "O", "O", "O", "O", "Ga", "Ga", "Ga", "Ga", "Ga", "Ga", "Ga", "Ga", "O", "O", "O", "O", "O", "O", "O", "O", "Ga", "Ga", "Ga", "Ga", "Ga", "Ga", "Ga", "Ga", "O", "O", "O", "O", "O", "O", "O", "O", "O", "O", "O", "O", "O", "O", "O", "O", "Ga", "Ga", "Ga", "Ga", "Ga", "Ga", "Ga", "Ga", "O", "O", "O", "O", "O", "O", "O", "O", "Ga", "Ga", "Ga", "Ga", "Ga", "Ga", "Ga", "Ga", "O", "O", "O", "O", "O", "O", "O", "O", "O", "O", "O", "O", "O", "O", "O", "O", "Ga", "Ga", "Ga", "Ga", "Ga", "Ga", "Ga", "Ga", "O", "O", "O", "O", "O", "O", "O", "O", "Ga", "Ga", "Ga", "Ga", "Ga", "Ga", "Ga", "Ga", "O", "O", "O", "O", "O", "O", "O", "O", "O", "O", "O", "O", "O", "O", "O", "O", "Ga", "Ga", "Ga", "Ga", "Ga", "Ga", "Ga", "Ga", "O", "O", "O", "O", "O", "O", "O", "O", "Ga", "Ga", "Ga", "Ga", "Ga", "Ga", "Ga", "Ga", "O", "O", "O", "O", "O", "O", "O", "O", "Bi", "Bi", "Bi", "Bi", "Bi", "Bi", "Ni", "Ni", "Ni", "Ni", "Ni", "Ni", "Bi", "Bi", "Bi", "Bi", "Bi", "Bi", "Bi", "Bi", "Bi", "Bi", "Bi", "Bi", "Ni", "Ni", "Ni", "Ni", "Ni", "Ni", "Bi", "Bi", "Bi", "Bi", "Bi", "Bi", "Bi", "Bi", "Bi"], "cartesian_positions_angstrom": [[-9.104, 1.163, -16.84], [-5.048, 1.16, -16.818], [-1.007, 1.161, -16.818], [-9.106, 3.947, -16.053], [-5.052, 3.953, -16.046], [-1.006, 3.952, -16.046], [-7.084, 5.629, -15.721], [-11.127, 5.629, -15.722], [-3.028, 5.625, -15.676], [-7.078, 3.026, -14.588], [-11.132, 3.027, -14.588], [-3.03, 3.033, -14.571], [-9.103, 5.665, -13.93], [-5.067, 5.661, -13.91], [-0.985, 5.66, -13.91], [-7.596, 1.679, -11.022], [-10.63, 1.678, -11.022], [-4.558, 1.684, -11.021], [-1.516, 1.684, -11.023], [-4.559, 4.212, -11.005], [-10.633, 4.204, -10.999], [-1.517, 4.212, -11.004], [-7.598, 4.206, -10.999], [-3.038, 2.944, -10.724], [-12.149, 2.938, -10.716], [-6.08, 2.939, -10.717], [-9.115, 2.936, -10.712], [-7.594, 0.045, -10.087], [-10.632, 0.044, -10.086], [-4.556, 0.049, -10.08], [-1.517, 0.05, -10.081], [-9.113, 0.059, -9.044], [-6.076, 0.061, -9.044], [-12.151, 0.06, -9.044], [-3.036, 0.061, -9.043], [-3.038, 2.914, -8.843], [0.0, 2.912, -8.838], [-6.076, 2.911, -8.839], [-9.114, 2.908, -8.835], [-1.52, 2.948, -7.8], [-10.634, 2.947, -7.798], [-4.556, 2.947, -7.8], [-7.594, 2.946, -7.797], [-9.115, 5.768, -7.06], [-6.076, 5.768, -7.059], [-12.152, 5.768, -7.06], [-3.038, 5.769, -7.058], [-1.518, 4.57, -6.984], [-7.594, 4.57, -6.983], [-4.556, 4.57, -6.985], [-10.634, 4.569, -6.984], [-1.519, 1.346, -6.886], [-4.556, 1.345, -6.886], [-7.594, 1.344, -6.885], [-10.633, 1.345, -6.884], [-3.038, 0.157, -5.061], [-0.0, 0.157, -5.062], [-9.114, 0.157, -5.061], [-6.075, 0.157, -5.061], [-3.038, 2.77, -4.931], [0.0, 2.77, -4.931], [-9.115, 2.77, -4.931], [-6.076, 2.77, -4.931], [-1.519, 1.561, -4.864], [-10.634, 1.561, -4.864], [-7.596, 1.561, -4.864], [-4.557, 1.561, -4.864], [-3.038, 4.38, -4.054], [0.0, 4.38, -4.054], [-9.115, 4.38, -4.054], [-6.076, 4.38, -4.054], [-1.519, 4.423, -3.02], [-10.634, 4.423, -3.02], [-7.596, 4.423, -3.02], [-4.557, 4.423, -3.02], [-1.519, 1.426, -2.931], [-10.634, 1.426, -2.931], [-7.596, 1.426, -2.931], [-4.557, 1.426, -2.931], [0.0, 1.469, -1.897], [-9.115, 1.469, -1.897], [-6.076, 1.469, -1.897], [-3.038, 1.469, -1.897], [-1.519, 4.288, -1.087], [-10.634, 4.288, -1.087], [-7.596, 4.288, -1.087], [-4.557, 4.288, -1.087], [0.0, 3.079, -1.02], [-9.115, 3.079, -1.02], [-6.076, 3.079, -1.02], [-3.038, 3.079, -1.02], [0.0, 5.69, -0.913], [-9.115, 5.69, -0.913], [-6.076, 5.69, -0.913], [-3.038, 5.69, -0.913], [-1.519, 4.504, 0.913], [-10.634, 4.504, 0.913], [-7.596, 4.504, 0.913], [-4.557, 4.504, 0.913], [-1.519, 1.308, 1.02], [-10.634, 1.308, 1.02], [-7.596, 1.308, 1.02], [-4.557, 1.308, 1.02], [0.0, 0.099, 1.087], [-9.115, 0.099, 1.087], [-6.076, 0.099, 1.087], [-3.038, 0.099, 1.087], [-1.519, 2.918, 1.897], [-10.634, 2.918, 1.897], [-7.596, 2.918, 1.897], [-4.557, 2.918, 1.897], [0.0, 2.961, 2.931], [-9.115, 2.961, 2.931], [-6.076, 2.961, 2.931], [-3.038, 2.961, 2.931], [0.0, 5.772, 3.02], [-9.115, 5.772, 3.02], [-6.076, 5.772, 3.02], [-3.038, 5.772, 3.02], [-10.634, 0.006, 4.054], [-7.596, 0.006, 4.054], [-4.557, 0.006, 4.054], [-1.519, 0.006, 4.054], [0.0, 2.826, 4.864], [-9.115, 2.826, 4.864], [-6.076, 2.826, 4.864], [-3.038, 2.826, 4.864], [-10.634, 1.616, 4.931], [-7.596, 1.616, 4.931], [-4.557, 1.616, 4.931], [-1.519, 1.616, 4.931], [-10.635, 4.229, 5.059], [-7.595, 4.229, 5.059], [-4.556, 4.229, 5.06], [-1.52, 4.229, 5.06], [-9.115, 3.043, 6.88], [-6.076, 3.041, 6.883], [-0.001, 3.041, 6.882], [-3.038, 3.041, 6.884], [-9.116, 5.622, 6.977], [-6.076, 5.622, 6.98], [-0.003, 5.623, 6.98], [-3.04, 5.623, 6.984], [-7.597, 4.426, 7.06], [-10.637, 4.427, 7.061], [-4.558, 4.425, 7.064], [-1.522, 4.426, 7.064], [-9.114, 1.439, 7.788], [-6.072, 1.438, 7.793], [-0.002, 1.438, 7.794], [-3.036, 1.438, 7.8], [-7.595, 1.472, 8.822], [-10.633, 1.472, 8.824], [-4.556, 1.471, 8.834], [-1.518, 1.472, 8.836], [-7.598, 4.321, 9.042], [-10.636, 4.322, 9.042], [-4.56, 4.321, 9.047], [-1.522, 4.321, 9.048], [-9.116, 4.341, 10.087], [-6.08, 4.34, 10.09], [-12.154, 4.34, 10.09], [-3.041, 4.339, 10.094], [-7.593, 1.44, 10.697], [-10.638, 1.44, 10.698], [-4.556, 1.439, 10.715], [-1.522, 1.439, 10.718], [-9.114, 0.182, 10.989], [-6.081, 0.178, 10.993], [-12.148, 0.178, 10.994], [-3.039, 0.177, 10.999], [-6.085, 2.704, 11.021], [-9.116, 2.702, 11.015], [-12.149, 2.704, 11.021], [-3.042, 2.703, 11.023], [-1.081, 1.785, 14.149], [-5.117, 1.783, 14.147], [-9.176, 1.78, 14.145], [-3.097, 4.414, 14.808], [-11.202, 4.418, 14.811], [-7.144, 4.42, 14.813], [-7.145, 1.793, 15.907], [-11.208, 1.796, 15.911], [-3.098, 1.797, 15.933], [-5.124, 3.469, 16.271], [-1.074, 3.471, 16.272], [-9.176, 3.469, 16.267], [-5.12, 0.465, 17.06], [-1.073, 0.463, 17.06], [-9.174, 0.471, 17.056], [-3.098, 3.33, 18.076], [-11.196, 3.322, 18.067], [-7.152, 3.319, 18.066], [-3.093, 0.813, 20.46], [-11.197, 0.811, 20.461], [-7.144, 0.81, 20.461], [-1.066, 3.567, 21.366], [-9.168, 3.564, 21.364], [-5.118, 3.567, 21.366], [-1.069, 0.672, 22.265], [-9.17, 0.676, 22.265], [-5.119, 0.672, 22.265], [-3.094, 2.365, 22.657], [-11.197, 2.365, 22.657], [-7.145, 2.365, 22.657], [-3.092, 5.291, 23.563], [-11.192, 5.292, 23.562], [-7.144, 5.292, 23.562], [-1.067, 2.237, 24.459], [-9.168, 2.242, 24.46], [-5.117, 2.237, 24.459], [-1.058, 5.526, 26.835], [-9.166, 5.546, 26.846], [-5.121, 5.526, 26.835]]}, "structure_relaxed_in_r2scan": {"lattice_angstrom": [[0.0, 5.808, 0.0], [-12.153, 0.0, 0.0], [6.014, 1.407, 44.544]], "species": ["Bi", "Bi", "Bi", "Ni", "Ni", "Ni", "Ni", "Ni", "Ni", "Bi", "Bi", "Bi", "Bi", "Bi", "Bi", "O", "O", "O", "O", "O", "O", "O", "O", "Ga", "Ga", "Ga", "Ga", "Ga", "Ga", "Ga", "Ga", "O", "O", "O", "O", "O", "O", "O", "O", "Ga", "Ga", "Ga", "Ga", "Ga", "Ga", "Ga", "Ga", "O", "O", "O", "O", "O", "O", "O", "O", "O", "O", "O", "O", "O", "O", "O", "O", "Ga", "Ga", "Ga", "Ga", "Ga", "Ga", "Ga", "Ga", "O", "O", "O", "O", "O", "O", "O", "O", "Ga", "Ga", "Ga", "Ga", "Ga", "Ga", "Ga", "Ga", "O", "O", "O", "O", "O", "O", "O", "O", "O", "O", "O", "O", "O", "O", "O", "O", "Ga", "Ga", "Ga", "Ga", "Ga", "Ga", "Ga", "Ga", "O", "O", "O", "O", "O", "O", "O", "O", "Ga", "Ga", "Ga", "Ga", "Ga", "Ga", "Ga", "Ga", "O", "O", "O", "O", "O", "O", "O", "O", "O", "O", "O", "O", "O", "O", "O", "O", "Ga", "Ga", "Ga", "Ga", "Ga", "Ga", "Ga", "Ga", "O", "O", "O", "O", "O", "O", "O", "O", "Ga", "Ga", "Ga", "Ga", "Ga", "Ga", "Ga", "Ga", "O", "O", "O", "O", "O", "O", "O", "O", "Bi", "Bi", "Bi", "Bi", "Bi", "Bi", "Ni", "Ni", "Ni", "Ni", "Ni", "Ni", "Bi", "Bi", "Bi", "Bi", "Bi", "Bi", "Bi", "Bi", "Bi", "Bi", "Bi", "Bi", "Ni", "Ni", "Ni", "Ni", "Ni", "Ni", "Bi", "Bi", "Bi", "Bi", "Bi", "Bi", "Bi", "Bi", "Bi"], "cartesian_positions_angstrom": [[-9.103, 1.173, -16.844], [-5.047, 1.176, -16.832], [-1.008, 1.176, -16.833], [-9.104, 3.96, -16.084], [-5.052, 3.972, -16.092], [-1.003, 3.971, -16.092], [-7.082, 5.602, -15.719], [-11.126, 5.603, -15.721], [-3.027, 5.601, -15.684], [-7.07, 2.984, -14.631], [-11.138, 2.984, -14.631], [-3.028, 2.987, -14.631], [-9.105, 5.654, -13.975], [-5.068, 5.651, -13.964], [-0.986, 5.651, -13.964], [-7.598, 1.685, -10.975], [-10.632, 1.684, -10.976], [-4.559, 1.686, -10.971], [-1.518, 1.686, -10.971], [-4.558, 4.205, -10.952], [-10.633, 4.204, -10.958], [-1.518, 4.205, -10.953], [-7.596, 4.203, -10.956], [-3.038, 2.94, -10.72], [-12.15, 2.939, -10.716], [-6.079, 2.939, -10.715], [-9.115, 2.939, -10.711], [-7.596, 0.045, -10.078], [-10.633, 0.046, -10.078], [-4.558, 0.047, -10.069], [-1.518, 0.047, -10.07], [-9.115, 0.057, -9.019], [-6.079, 0.059, -9.017], [-12.15, 0.058, -9.018], [-3.038, 0.06, -9.016], [-3.038, 2.918, -8.823], [0.001, 2.917, -8.821], [-6.077, 2.917, -8.82], [-9.115, 2.917, -8.818], [-1.52, 2.949, -7.8], [-10.635, 2.949, -7.796], [-4.557, 2.949, -7.8], [-7.595, 2.949, -7.796], [-9.115, 5.765, -7.059], [-6.077, 5.765, -7.058], [-12.152, 5.765, -7.058], [-3.038, 5.765, -7.057], [-1.519, 4.566, -6.958], [-7.596, 4.566, -6.955], [-4.557, 4.566, -6.959], [-10.634, 4.566, -6.955], [-1.518, 1.345, -6.869], [-4.557, 1.344, -6.869], [-7.596, 1.344, -6.868], [-10.634, 1.344, -6.868], [-3.038, 0.163, -5.041], [-0.001, 0.163, -5.041], [-9.115, 0.163, -5.041], [-6.076, 0.163, -5.041], [-3.038, 2.77, -4.931], [0.0, 2.77, -4.931], [-9.115, 2.77, -4.931], [-6.076, 2.77, -4.931], [-1.519, 1.561, -4.864], [-10.634, 1.561, -4.864], [-7.596, 1.561, -4.864], [-4.557, 1.561, -4.864], [-3.038, 4.38, -4.054], [0.0, 4.38, -4.054], [-9.115, 4.38, -4.054], [-6.076, 4.38, -4.054], [-1.519, 4.423, -3.02], [-10.634, 4.423, -3.02], [-7.596, 4.423, -3.02], [-4.557, 4.423, -3.02], [-1.519, 1.426, -2.931], [-10.634, 1.426, -2.931], [-7.596, 1.426, -2.931], [-4.557, 1.426, -2.931], [0.0, 1.469, -1.897], [-9.115, 1.469, -1.897], [-6.076, 1.469, -1.897], [-3.038, 1.469, -1.897], [-1.519, 4.288, -1.087], [-10.634, 4.288, -1.087], [-7.596, 4.288, -1.087], [-4.557, 4.288, -1.087], [0.0, 3.079, -1.02], [-9.115, 3.079, -1.02], [-6.076, 3.079, -1.02], [-3.038, 3.079, -1.02], [0.0, 5.69, -0.913], [-9.115, 5.69, -0.913], [-6.076, 5.69, -0.913], [-3.038, 5.69, -0.913], [-1.519, 4.504, 0.913], [-10.634, 4.504, 0.913], [-7.596, 4.504, 0.913], [-4.557, 4.504, 0.913], [-1.519, 1.308, 1.02], [-10.634, 1.308, 1.02], [-7.596, 1.308, 1.02], [-4.557, 1.308, 1.02], [0.0, 0.099, 1.087], [-9.115, 0.099, 1.087], [-6.076, 0.099, 1.087], [-3.038, 0.099, 1.087], [-1.519, 2.918, 1.897], [-10.634, 2.918, 1.897], [-7.596, 2.918, 1.897], [-4.557, 2.918, 1.897], [0.0, 2.961, 2.931], [-9.115, 2.961, 2.931], [-6.076, 2.961, 2.931], [-3.038, 2.961, 2.931], [0.0, 5.772, 3.02], [-9.115, 5.772, 3.02], [-6.076, 5.772, 3.02], [-3.038, 5.772, 3.02], [-10.634, 0.006, 4.054], [-7.596, 0.006, 4.054], [-4.557, 0.006, 4.054], [-1.519, 0.006, 4.054], [0.0, 2.826, 4.864], [-9.115, 2.826, 4.864], [-6.076, 2.826, 4.864], [-3.038, 2.826, 4.864], [-10.634, 1.616, 4.931], [-7.596, 1.616, 4.931], [-4.557, 1.616, 4.931], [-1.519, 1.616, 4.931], [-10.636, 4.223, 5.038], [-7.594, 4.223, 5.038], [-4.555, 4.224, 5.04], [-1.521, 4.224, 5.04], [-9.115, 3.044, 6.864], [-6.074, 3.042, 6.868], [-0.003, 3.042, 6.868], [-3.038, 3.041, 6.872], [-9.115, 5.627, 6.949], [-6.074, 5.629, 6.955], [-0.003, 5.629, 6.956], [-3.038, 5.63, 6.963], [-7.594, 4.43, 7.058], [-10.636, 4.43, 7.059], [-4.556, 4.429, 7.064], [-1.521, 4.429, 7.065], [-9.116, 1.437, 7.789], [-6.071, 1.437, 7.799], [-0.006, 1.438, 7.801], [-3.038, 1.438, 7.811], [-7.597, 1.471, 8.81], [-10.633, 1.471, 8.811], [-4.559, 1.472, 8.831], [-1.518, 1.472, 8.833], [-7.596, 4.334, 9.014], [-10.635, 4.334, 9.015], [-4.557, 4.333, 9.024], [-1.52, 4.332, 9.025], [-9.115, 4.348, 10.071], [-6.079, 4.347, 10.079], [-12.151, 4.347, 10.08], [-3.039, 4.346, 10.088], [-7.596, 1.448, 10.7], [-10.634, 1.448, 10.703], [-4.558, 1.449, 10.731], [-1.519, 1.449, 10.734], [-9.115, 0.189, 10.947], [-6.086, 0.188, 10.956], [-12.145, 0.188, 10.958], [-3.04, 0.186, 10.967], [-6.088, 2.708, 10.975], [-9.114, 2.707, 10.966], [-12.143, 2.708, 10.977], [-3.04, 2.708, 10.986], [-1.087, 1.753, 14.225], [-5.107, 1.753, 14.224], [-9.177, 1.75, 14.218], [-3.098, 4.426, 14.89], [-11.198, 4.428, 14.896], [-7.15, 4.429, 14.896], [-7.142, 1.794, 15.952], [-11.207, 1.793, 15.958], [-3.097, 1.792, 15.988], [-5.121, 3.424, 16.334], [-1.074, 3.426, 16.334], [-9.175, 3.414, 16.334], [-5.126, 0.415, 17.105], [-1.07, 0.414, 17.107], [-9.174, 0.422, 17.097], [-3.098, 3.362, 18.126], [-11.197, 3.344, 18.121], [-7.151, 3.34, 18.12], [-3.093, 0.86, 20.427], [-11.195, 0.85, 20.43], [-7.144, 0.848, 20.429], [-1.065, 3.584, 21.345], [-9.169, 3.585, 21.341], [-5.121, 3.584, 21.345], [-1.068, 0.696, 22.184], [-9.169, 0.698, 22.187], [-5.117, 0.695, 22.184], [-3.093, 2.38, 22.664], [-11.195, 2.376, 22.662], [-7.144, 2.374, 22.662], [-3.092, 5.271, 23.488], [-11.194, 5.272, 23.49], [-7.145, 5.271, 23.491], [-1.067, 2.197, 24.422], [-9.169, 2.208, 24.421], [-5.118, 2.196, 24.422], [-1.064, 5.466, 26.668], [-9.167, 5.491, 26.667], [-5.117, 5.464, 26.669]]}}, {"contact_face": "(001)", "contact_strains_percent": [4.2, -4.0], "area_angstrom2": 52.9, "formula": "Bi24Ga48Ni12O72", "electron_barrier_eV": 0.54, "hole_barrier_eV": 3.65, "interface_energy_J_per_m2": 0.84, "k_mesh": [4, 4, 1], "largest_force_eV_per_angstrom": 0.057, "relaxation_settled": true, "thickest_mixed_layer_angstrom": 0.0, "contact_atoms": 36, "contact_atoms_over_3.6_angstrom_from_the_semiconductors": 29, "structure_from_the_learned_potential": {"lattice_angstrom": [[3.038, 5.808, 0.0], [-6.077, 5.808, 0.0], [-1.968, 0.88, 42.042]], "species": ["Bi", "Bi", "Ni", "Ni", "Ni", "Ni", "Bi", "Bi", "Bi", "Bi", "O", "O", "O", "O", "O", "O", "Ga", "Ga", "Ga", "Ga", "Ga", "Ga", "O", "O", "O", "O", "O", "O", "Ga", "Ga", "Ga", "Ga", "Ga", "Ga", "O", "O", "O", "O", "O", "O", "O", "O", "O", "O", "O", "O", "Ga", "Ga", "Ga", "Ga", "Ga", "Ga", "O", "O", "O", "O", "O", "O", "Ga", "Ga", "Ga", "Ga", "Ga", "Ga", "O", "O", "O", "O", "O", "O", "O", "O", "O", "O", "O", "O", "Ga", "Ga", "Ga", "Ga", "Ga", "Ga", "O", "O", "O", "O", "O", "O", "Ga", "Ga", "Ga", "Ga", "Ga", "Ga", "O", "O", "O", "O", "O", "O", "O", "O", "O", "O", "O", "O", "Ga", "Ga", "Ga", "Ga", "Ga", "Ga", "O", "O", "O", "O", "O", "O", "Ga", "Ga", "Ga", "Ga", "Ga", "Ga", "O", "O", "O", "O", "O", "O", "Bi", "Bi", "Bi", "Bi", "Ni", "Ni", "Ni", "Ni", "Bi", "Bi", "Bi", "Bi", "Bi", "Bi", "Bi", "Bi", "Ni", "Ni", "Ni", "Ni", "Bi", "Bi", "Bi", "Bi", "Bi", "Bi"], "cartesian_positions_angstrom": [[1.111, 6.903, -16.569], [-1.934, 9.828, -16.546], [-1.691, 7.043, -16.479], [1.351, 4.139, -16.469], [-3.35, 8.337, -14.927], [-0.323, 5.426, -14.945], [0.089, 2.817, -14.369], [-2.938, 5.748, -14.318], [-0.826, 7.909, -13.98], [2.169, 4.993, -13.919], [-1.522, 1.678, -11.02], [-4.555, 7.495, -11.008], [-1.516, 7.486, -11.017], [-1.523, 10.012, -10.998], [1.526, 4.22, -11.007], [-1.519, 4.202, -10.988], [-0.003, 2.938, -10.727], [-3.04, 8.744, -10.713], [-3.032, 2.952, -10.705], [-4.557, 5.854, -10.089], [1.52, 5.862, -10.076], [-1.517, 5.846, -10.087], [0.004, 0.059, -9.041], [-3.038, 5.866, -9.047], [-0.0, 5.869, -9.041], [0.001, 2.915, -8.843], [-3.036, 8.721, -8.835], [-3.038, 2.911, -8.83], [1.518, 2.947, -7.8], [-1.515, 2.948, -7.797], [-1.519, 8.755, -7.793], [-3.037, 11.576, -7.058], [-3.038, 5.768, -7.061], [0.0, 5.768, -7.058], [-1.518, 4.57, -6.981], [1.52, 4.569, -6.983], [-4.556, 4.57, -6.979], [1.521, 7.153, -6.885], [-4.557, 7.153, -6.885], [-1.52, 7.151, -6.884], [-3.038, 5.965, -5.061], [0.0, 0.157, -5.061], [0.001, 5.965, -5.06], [-3.038, 8.578, -4.931], [0.0, 2.77, -4.931], [0.0, 8.578, -4.931], [-1.519, 7.369, -4.864], [-4.557, 7.369, -4.864], [-1.519, 1.561, -4.864], [-3.038, 4.38, -4.054], [-3.038, 10.188, -4.054], [0.0, 4.38, -4.054], [-1.519, 4.423, -3.02], [-4.557, 4.423, -3.02], [1.519, 4.423, -3.02], [-1.519, 7.234, -2.931], [-4.557, 7.234, -2.931], [1.519, 7.234, -2.931], [0.0, 7.276, -1.897], [-3.038, 7.276, -1.897], [0.0, 1.469, -1.897], [-1.519, 4.288, -1.087], [-1.519, 10.096, -1.087], [1.519, 4.288, -1.087], [0.0, 3.079, -1.02], [-3.038, 3.079, -1.02], [-3.038, 8.886, -1.02], [0.0, 5.69, -0.913], [-3.038, 5.69, -0.913], [-3.038, 11.498, -0.913], [-1.519, 4.504, 0.913], [-4.557, 4.504, 0.913], [1.519, 4.504, 0.913], [-1.519, 7.116, 1.02], [-4.557, 7.116, 1.02], [1.519, 7.116, 1.02], [0.0, 5.907, 1.087], [-3.038, 5.907, 1.087], [0.0, 0.099, 1.087], [-1.519, 2.918, 1.897], [-1.519, 8.726, 1.897], [1.519, 2.918, 1.897], [0.0, 2.961, 2.931], [-3.038, 2.961, 2.931], [-3.038, 8.769, 2.931], [0.0, 5.772, 3.02], [-3.038, 5.772, 3.02], [-3.038, 11.58, 3.02], [1.519, 5.814, 4.054], [-1.519, 5.814, 4.054], [-4.557, 5.814, 4.054], [0.0, 2.826, 4.864], [0.0, 8.634, 4.864], [-3.038, 8.634, 4.864], [-4.557, 7.424, 4.931], [-1.519, 1.616, 4.931], [-1.519, 7.424, 4.931], [1.519, 4.229, 5.06], [-1.519, 4.229, 5.06], [-1.519, 10.037, 5.06], [-3.038, 8.85, 6.883], [0.001, 3.041, 6.884], [-3.038, 3.041, 6.883], [-3.039, 5.624, 6.982], [-3.039, 11.433, 6.982], [-0.001, 5.624, 6.982], [-1.52, 4.426, 7.06], [1.518, 4.427, 7.06], [-4.559, 4.428, 7.059], [-3.038, 7.248, 7.797], [0.002, 7.247, 7.797], [0.003, 1.44, 7.8], [-1.518, 7.279, 8.833], [-4.554, 7.279, 8.837], [1.52, 7.281, 8.836], [-1.519, 4.32, 9.042], [1.519, 4.322, 9.043], [-1.521, 10.126, 9.04], [0.0, 4.343, 10.086], [-3.039, 4.339, 10.08], [-3.039, 10.144, 10.086], [-1.519, 7.251, 10.712], [-4.555, 7.251, 10.72], [1.517, 7.252, 10.715], [0.007, 0.175, 10.993], [-0.001, 5.989, 10.988], [-3.039, 5.981, 10.996], [-0.007, 8.516, 11.02], [-3.039, 8.508, 11.019], [0.005, 2.706, 11.015], [-1.214, 10.065, 13.956], [0.848, 3.496, 14.257], [1.777, 7.118, 14.043], [-2.161, 6.43, 14.326], [-4.762, 6.763, 14.935], [-1.721, 3.858, 14.948], [-0.359, 2.234, 16.478], [-3.402, 5.136, 16.465], [-3.866, 7.682, 17.327], [-0.815, 4.774, 17.334], [2.921, 5.235, 16.528], [-0.144, 8.17, 16.538], [-0.725, 1.868, 19.226], [-3.76, 4.779, 19.227], [1.532, 4.221, 19.999], [-1.508, 7.125, 20.001], [-4.25, 7.304, 20.146], [-1.212, 4.399, 20.144], [0.224, 2.841, 21.868], [-2.813, 5.747, 21.872], [3.562, 5.926, 22.028], [0.525, 8.83, 22.027], [-3.302, 8.269, 22.807], [-0.265, 5.359, 22.807], [-0.146, 2.467, 24.715], [-3.199, 5.371, 24.709]]}, "structure_relaxed_in_r2scan": {"lattice_angstrom": [[3.038, 5.808, 0.0], [-6.077, 5.808, 0.0], [-1.937, 1.077, 42.222]], "species": ["Bi", "Bi", "Ni", "Ni", "Ni", "Ni", "Bi", "Bi", "Bi", "Bi", "O", "O", "O", "O", "O", "O", "Ga", "Ga", "Ga", "Ga", "Ga", "Ga", "O", "O", "O", "O", "O", "O", "Ga", "Ga", "Ga", "Ga", "Ga", "Ga", "O", "O", "O", "O", "O", "O", "O", "O", "O", "O", "O", "O", "Ga", "Ga", "Ga", "Ga", "Ga", "Ga", "O", "O", "O", "O", "O", "O", "Ga", "Ga", "Ga", "Ga", "Ga", "Ga", "O", "O", "O", "O", "O", "O", "O", "O", "O", "O", "O", "O", "Ga", "Ga", "Ga", "Ga", "Ga", "Ga", "O", "O", "O", "O", "O", "O", "Ga", "Ga", "Ga", "Ga", "Ga", "Ga", "O", "O", "O", "O", "O", "O", "O", "O", "O", "O", "O", "O", "Ga", "Ga", "Ga", "Ga", "Ga", "Ga", "O", "O", "O", "O", "O", "O", "Ga", "Ga", "Ga", "Ga", "Ga", "Ga", "O", "O", "O", "O", "O", "O", "Bi", "Bi", "Bi", "Bi", "Ni", "Ni", "Ni", "Ni", "Bi", "Bi", "Bi", "Bi", "Bi", "Bi", "Bi", "Bi", "Ni", "Ni", "Ni", "Ni", "Bi", "Bi", "Bi", "Bi", "Bi", "Bi"], "cartesian_positions_angstrom": [[1.103, 6.92, -16.709], [-1.943, 9.841, -16.71], [-1.651, 7.09, -16.514], [1.402, 4.194, -16.49], [-3.32, 8.39, -14.988], [-0.3, 5.466, -15.009], [0.15, 2.842, -14.314], [-2.9, 5.754, -14.352], [-0.844, 7.971, -14.065], [2.16, 5.086, -14.016], [-1.529, 1.677, -10.966], [-4.553, 7.488, -10.962], [-1.522, 7.49, -10.938], [-1.524, 10.006, -10.947], [1.528, 4.206, -10.926], [-1.528, 4.2, -10.94], [-0.003, 2.937, -10.744], [-3.042, 8.741, -10.704], [-3.037, 2.943, -10.7], [-4.559, 5.849, -10.074], [1.517, 5.857, -10.057], [-1.522, 5.843, -10.064], [0.003, 0.058, -9.007], [-3.044, 5.859, -9.008], [-0.004, 5.865, -9.004], [-0.003, 2.915, -8.83], [-3.038, 8.722, -8.807], [-3.04, 2.916, -8.806], [1.512, 2.947, -7.803], [-1.514, 2.948, -7.8], [-1.52, 8.756, -7.788], [-3.039, 11.57, -7.055], [-3.04, 5.762, -7.056], [-0.001, 5.762, -7.054], [-1.519, 4.562, -6.947], [1.517, 4.561, -6.951], [-4.559, 4.563, -6.941], [1.52, 7.152, -6.862], [-4.56, 7.152, -6.862], [-1.52, 7.149, -6.859], [-3.039, 5.971, -5.035], [-0.001, 0.163, -5.035], [0.001, 5.971, -5.035], [-3.038, 8.578, -4.931], [0.0, 2.77, -4.931], [0.0, 8.578, -4.931], [-1.519, 7.369, -4.864], [-4.557, 7.369, -4.864], [-1.519, 1.561, -4.864], [-3.038, 4.38, -4.054], [-3.038, 10.188, -4.054], [0.0, 4.38, -4.054], [-1.519, 4.423, -3.02], [-4.557, 4.423, -3.02], [1.519, 4.423, -3.02], [-1.519, 7.234, -2.931], [-4.557, 7.234, -2.931], [1.519, 7.234, -2.931], [0.0, 7.276, -1.897], [-3.038, 7.276, -1.897], [0.0, 1.469, -1.897], [-1.519, 4.288, -1.087], [-1.519, 10.096, -1.087], [1.519, 4.288, -1.087], [0.0, 3.079, -1.02], [-3.038, 3.079, -1.02], [-3.038, 8.886, -1.02], [0.0, 5.69, -0.913], [-3.038, 5.69, -0.913], [-3.038, 11.498, -0.913], [-1.519, 4.504, 0.913], [-4.557, 4.504, 0.913], [1.519, 4.504, 0.913], [-1.519, 7.116, 1.02], [-4.557, 7.116, 1.02], [1.519, 7.116, 1.02], [0.0, 5.907, 1.087], [-3.038, 5.907, 1.087], [0.0, 0.099, 1.087], [-1.519, 2.918, 1.897], [-1.519, 8.726, 1.897], [1.519, 2.918, 1.897], [0.0, 2.961, 2.931], [-3.038, 2.961, 2.931], [-3.038, 8.769, 2.931], [0.0, 5.772, 3.02], [-3.038, 5.772, 3.02], [-3.038, 11.58, 3.02], [1.519, 5.814, 4.054], [-1.519, 5.814, 4.054], [-4.557, 5.814, 4.054], [0.0, 2.826, 4.864], [0.0, 8.634, 4.864], [-3.038, 8.634, 4.864], [-4.557, 7.424, 4.931], [-1.519, 1.616, 4.931], [-1.519, 7.424, 4.931], [1.518, 4.223, 5.035], [-1.52, 4.223, 5.034], [-1.52, 10.031, 5.035], [-3.04, 8.848, 6.858], [-0.002, 3.039, 6.861], [-3.039, 3.039, 6.859], [-3.04, 5.626, 6.942], [-3.041, 11.437, 6.944], [-0.001, 5.627, 6.945], [-1.52, 4.427, 7.054], [1.518, 4.429, 7.055], [-4.56, 4.429, 7.054], [-3.04, 7.241, 7.788], [-0.001, 7.242, 7.793], [-0.005, 1.434, 7.796], [-1.522, 7.273, 8.808], [-4.558, 7.273, 8.806], [1.515, 7.272, 8.816], [-1.522, 4.32, 9.004], [1.519, 4.324, 9.006], [-1.525, 10.124, 9.003], [-0.002, 4.336, 10.063], [-3.042, 4.329, 10.058], [-3.04, 10.135, 10.068], [-1.525, 7.24, 10.706], [-4.56, 7.243, 10.704], [1.515, 7.246, 10.718], [0.004, 0.17, 10.934], [-0.007, 5.982, 10.936], [-3.046, 5.982, 10.917], [-0.012, 8.503, 10.959], [-3.041, 8.499, 10.967], [0.005, 2.693, 10.938], [-1.161, 9.966, 13.99], [0.844, 3.471, 14.305], [1.838, 7.034, 14.048], [-2.176, 6.399, 14.324], [-4.777, 6.668, 14.968], [-1.732, 3.775, 14.983], [-0.395, 2.134, 16.472], [-3.439, 5.036, 16.462], [-3.923, 7.612, 17.331], [-0.882, 4.698, 17.349], [2.938, 5.179, 16.651], [-0.128, 8.111, 16.647], [-0.687, 1.916, 19.314], [-3.732, 4.829, 19.33], [1.553, 4.295, 20.025], [-1.483, 7.192, 20.02], [-4.218, 7.381, 20.286], [-1.187, 4.462, 20.265], [0.19, 2.887, 21.874], [-2.831, 5.805, 21.884], [3.548, 5.974, 22.154], [0.506, 8.888, 22.154], [-3.341, 8.349, 22.857], [-0.29, 5.432, 22.849], [-0.068, 2.683, 24.892], [-3.099, 5.588, 24.868]]}}, {"contact_face": "(001)", "contact_strains_percent": [4.2, -4.0], "area_angstrom2": 52.9, "formula": "Bi25Ga48Ni12O72", "electron_barrier_eV": 0.27, "hole_barrier_eV": 3.92, "interface_energy_J_per_m2": 0.83, "rough_electron_barriers_at_the_semiconductors_upper_and_lower_faces_from_the_field_in_its_middle_eV": [0.16, 0.38], "k_mesh": [4, 4, 1], "largest_force_eV_per_angstrom": 0.105, "relaxation_settled": true, "thickest_mixed_layer_angstrom": 0.0, "contact_atoms": 37, "contact_atoms_over_3.6_angstrom_from_the_semiconductors": 33, "structure_from_the_learned_potential": {"lattice_angstrom": [[3.038, 5.808, 0.0], [-6.077, 5.808, 0.0], [2.176, -4.058, 43.273]], "species": ["Bi", "Bi", "Ni", "Ni", "Ni", "Ni", "Bi", "Bi", "Bi", "Bi", "O", "O", "O", "O", "O", "O", "Ga", "Ga", "Ga", "Ga", "Ga", "Ga", "O", "O", "O", "O", "O", "O", "Ga", "Ga", "Ga", "Ga", "Ga", "Ga", "O", "O", "O", "O", "O", "O", "O", "O", "O", "O", "O", "O", "Ga", "Ga", "Ga", "Ga", "Ga", "Ga", "O", "O", "O", "O", "O", "O", "Ga", "Ga", "Ga", "Ga", "Ga", "Ga", "O", "O", "O", "O", "O", "O", "O", "O", "O", "O", "O", "O", "Ga", "Ga", "Ga", "Ga", "Ga", "Ga", "O", "O", "O", "O", "O", "O", "Ga", "Ga", "Ga", "Ga", "Ga", "Ga", "O", "O", "O", "O", "O", "O", "O", "O", "O", "O", "O", "O", "Ga", "Ga", "Ga", "Ga", "Ga", "Ga", "O", "O", "O", "O", "O", "O", "Ga", "Ga", "Ga", "Ga", "Ga", "Ga", "O", "O", "O", "O", "O", "O", "Bi", "Bi", "Bi", "Bi", "Bi", "Ni", "Ni", "Ni", "Ni", "Bi", "Bi", "Bi", "Bi", "Bi", "Bi", "Bi", "Bi", "Ni", "Ni", "Ni", "Ni", "Bi", "Bi", "Bi", "Bi", "Bi", "Bi"], "cartesian_positions_angstrom": [[-4.125, 7.692, -16.54], [-1.093, 4.81, -16.562], [-1.33, 7.578, -16.464], [1.71, 4.672, -16.472], [-2.709, 9.183, -14.918], [0.341, 6.289, -14.937], [-0.069, 8.896, -14.359], [0.843, 3.804, -13.978], [-2.15, 6.722, -13.913], [2.955, 5.96, -14.3], [-1.518, 1.687, -11.012], [-1.527, 7.476, -11.03], [-4.554, 7.493, -11.021], [-1.521, 10.01, -10.985], [1.515, 4.212, -10.993], [-1.517, 4.211, -10.997], [-0.009, 2.934, -10.707], [-3.039, 8.758, -10.713], [-3.037, 2.946, -10.728], [-4.556, 5.854, -10.091], [1.519, 5.863, -10.088], [-1.519, 5.846, -10.076], [0.0, 0.062, -9.047], [-3.041, 5.87, -9.042], [0.002, 5.869, -9.042], [-0.0, 2.913, -8.832], [-3.04, 8.718, -8.835], [-3.04, 2.91, -8.843], [1.519, 2.947, -7.794], [-1.523, 2.946, -7.799], [-1.518, 8.755, -7.8], [-3.038, 11.576, -7.061], [-3.039, 5.768, -7.059], [-0.001, 5.767, -7.058], [1.52, 4.57, -6.981], [-1.52, 4.569, -6.985], [-4.557, 4.569, -6.983], [-4.558, 7.152, -6.884], [1.519, 7.152, -6.885], [-1.518, 7.153, -6.885], [-3.037, 5.965, -5.06], [0.0, 0.157, -5.062], [0.0, 5.965, -5.061], [-3.038, 8.578, -4.931], [0.0, 2.77, -4.931], [0.0, 8.578, -4.931], [-1.519, 7.369, -4.864], [-4.557, 7.369, -4.864], [-1.519, 1.561, -4.864], [-3.038, 4.38, -4.054], [-3.038, 10.188, -4.054], [0.0, 4.38, -4.054], [-1.519, 4.423, -3.02], [-4.557, 4.423, -3.02], [1.519, 4.423, -3.02], [-1.519, 7.234, -2.931], [-4.557, 7.234, -2.931], [1.519, 7.234, -2.931], [0.0, 7.276, -1.897], [-3.038, 7.276, -1.897], [0.0, 1.469, -1.897], [-1.519, 4.288, -1.087], [-1.519, 10.096, -1.087], [1.519, 4.288, -1.087], [0.0, 3.079, -1.02], [-3.038, 3.079, -1.02], [-3.038, 8.886, -1.02], [0.0, 5.69, -0.913], [-3.038, 5.69, -0.913], [-3.038, 11.498, -0.913], [-1.519, 4.504, 0.913], [-4.557, 4.504, 0.913], [1.519, 4.504, 0.913], [-1.519, 7.116, 1.02], [-4.557, 7.116, 1.02], [1.519, 7.116, 1.02], [0.0, 5.907, 1.087], [-3.038, 5.907, 1.087], [0.0, 0.099, 1.087], [-1.519, 2.918, 1.897], [-1.519, 8.726, 1.897], [1.519, 2.918, 1.897], [0.0, 2.961, 2.931], [-3.038, 2.961, 2.931], [-3.038, 8.769, 2.931], [0.0, 5.772, 3.02], [-3.038, 5.772, 3.02], [-3.038, 11.58, 3.02], [1.519, 5.814, 4.054], [-1.519, 5.814, 4.054], [-4.557, 5.814, 4.054], [0.0, 2.826, 4.864], [0.0, 8.634, 4.864], [-3.038, 8.634, 4.864], [-4.557, 7.424, 4.931], [-1.519, 1.616, 4.931], [-1.519, 7.424, 4.931], [1.519, 4.23, 5.059], [-1.519, 4.23, 5.058], [-1.519, 10.037, 5.058], [-3.036, 8.85, 6.882], [-3.037, 3.042, 6.882], [-0.002, 3.042, 6.882], [-0.002, 5.626, 6.98], [-3.038, 5.626, 6.975], [-3.039, 11.432, 6.98], [1.517, 4.428, 7.058], [-1.521, 4.428, 7.062], [-4.557, 4.428, 7.06], [-3.035, 7.246, 7.795], [0.001, 1.44, 7.796], [0.002, 7.249, 7.798], [-1.518, 7.282, 8.834], [1.521, 7.282, 8.834], [-4.556, 7.278, 8.83], [1.516, 4.321, 9.036], [-1.525, 4.324, 9.046], [-1.512, 10.133, 9.042], [-3.035, 10.15, 10.072], [-0.004, 4.342, 10.081], [-3.039, 4.343, 10.104], [-4.554, 7.25, 10.708], [-1.518, 7.253, 10.715], [1.516, 7.261, 10.714], [-3.036, 5.997, 10.994], [-0.002, 0.176, 10.999], [0.007, 5.982, 11.004], [-0.004, 8.508, 11.02], [0.004, 2.705, 11.018], [-3.044, 8.524, 11.028], [1.688, 4.37, 13.573], [-1.538, 10.103, 15.107], [1.476, 7.238, 15.123], [-0.735, 5.016, 15.593], [-3.673, 7.809, 15.581], [-1.02, 7.644, 16.061], [1.975, 4.703, 16.164], [-2.421, 9.222, 17.618], [0.616, 6.332, 17.63], [-1.932, 6.698, 18.583], [1.065, 3.764, 18.543], [3.388, 6.178, 17.781], [0.328, 9.057, 17.862], [0.976, 6.656, 20.462], [-2.09, 9.581, 20.455], [-1.302, 4.315, 21.239], [-4.338, 7.218, 21.236], [-1.59, 7.046, 21.355], [1.438, 4.134, 21.372], [0.004, 5.698, 23.111], [-3.031, 8.595, 23.11], [-0.295, 8.413, 23.259], [2.742, 5.51, 23.265], [-2.543, 6.068, 24.042], [0.497, 3.17, 24.041], [0.371, 6.062, 25.952], [-2.65, 8.962, 25.944]]}, "structure_relaxed_in_r2scan": {"lattice_angstrom": [[3.038, 5.808, 0.0], [-6.077, 5.808, 0.0], [2.188, -4.237, 43.426]], "species": ["Bi", "Bi", "Ni", "Ni", "Ni", "Ni", "Bi", "Bi", "Bi", "Bi", "O", "O", "O", "O", "O", "O", "Ga", "Ga", "Ga", "Ga", "Ga", "Ga", "O", "O", "O", "O", "O", "O", "Ga", "Ga", "Ga", "Ga", "Ga", "Ga", "O", "O", "O", "O", "O", "O", "O", "O", "O", "O", "O", "O", "Ga", "Ga", "Ga", "Ga", "Ga", "Ga", "O", "O", "O", "O", "O", "O", "Ga", "Ga", "Ga", "Ga", "Ga", "Ga", "O", "O", "O", "O", "O", "O", "O", "O", "O", "O", "O", "O", "Ga", "Ga", "Ga", "Ga", "Ga", "Ga", "O", "O", "O", "O", "O", "O", "Ga", "Ga", "Ga", "Ga", "Ga", "Ga", "O", "O", "O", "O", "O", "O", "O", "O", "O", "O", "O", "O", "Ga", "Ga", "Ga", "Ga", "Ga", "Ga", "O", "O", "O", "O", "O", "O", "Ga", "Ga", "Ga", "Ga", "Ga", "Ga", "O", "O", "O", "O", "O", "O", "Bi", "Bi", "Bi", "Bi", "Bi", "Ni", "Ni", "Ni", "Ni", "Bi", "Bi", "Bi", "Bi", "Bi", "Bi", "Bi", "Bi", "Ni", "Ni", "Ni", "Ni", "Bi", "Bi", "Bi", "Bi", "Bi", "Bi"], "cartesian_positions_angstrom": [[-4.133, 7.688, -16.69], [-1.09, 4.789, -16.67], [-1.379, 7.528, -16.48], [1.666, 4.634, -16.492], [-2.731, 9.142, -14.982], [0.324, 6.259, -14.994], [-0.132, 8.881, -14.304], [0.867, 3.744, -14.051], [-2.146, 6.633, -14.004], [2.917, 5.966, -14.319], [-1.506, 1.687, -10.966], [-1.526, 7.485, -10.958], [-4.55, 7.496, -10.973], [-1.521, 10.013, -10.944], [1.525, 4.205, -10.928], [-1.506, 4.21, -10.95], [0.002, 2.938, -10.697], [-3.032, 8.755, -10.701], [-3.033, 2.944, -10.744], [-4.553, 5.856, -10.075], [1.525, 5.862, -10.068], [-1.514, 5.848, -10.058], [0.007, 0.063, -9.011], [-3.038, 5.866, -9.01], [0.008, 5.868, -9.007], [0.004, 2.916, -8.807], [-3.037, 8.725, -8.808], [-3.034, 2.918, -8.834], [1.523, 2.951, -7.786], [-1.523, 2.949, -7.8], [-1.508, 8.758, -7.803], [-3.034, 11.572, -7.056], [-3.036, 5.765, -7.055], [0.002, 5.765, -7.053], [1.522, 4.568, -6.946], [-1.518, 4.565, -6.953], [-4.553, 4.564, -6.952], [-4.555, 7.151, -6.862], [1.52, 7.154, -6.864], [-1.515, 7.154, -6.866], [-3.036, 5.971, -5.038], [0.001, 0.164, -5.038], [-0.0, 5.971, -5.037], [-3.038, 8.578, -4.931], [0.0, 2.77, -4.931], [0.0, 8.578, -4.931], [-1.519, 7.369, -4.864], [-4.557, 7.369, -4.864], [-1.519, 1.561, -4.864], [-3.038, 4.38, -4.054], [-3.038, 10.188, -4.054], [0.0, 4.38, -4.054], [-1.519, 4.423, -3.02], [-4.557, 4.423, -3.02], [1.519, 4.423, -3.02], [-1.519, 7.234, -2.931], [-4.557, 7.234, -2.931], [1.519, 7.234, -2.931], [0.0, 7.276, -1.897], [-3.038, 7.276, -1.897], [0.0, 1.469, -1.897], [-1.519, 4.288, -1.087], [-1.519, 10.096, -1.087], [1.519, 4.288, -1.087], [0.0, 3.079, -1.02], [-3.038, 3.079, -1.02], [-3.038, 8.886, -1.02], [0.0, 5.69, -0.913], [-3.038, 5.69, -0.913], [-3.038, 11.498, -0.913], [-1.519, 4.504, 0.913], [-4.557, 4.504, 0.913], [1.519, 4.504, 0.913], [-1.519, 7.116, 1.02], [-4.557, 7.116, 1.02], [1.519, 7.116, 1.02], [0.0, 5.907, 1.087], [-3.038, 5.907, 1.087], [0.0, 0.099, 1.087], [-1.519, 2.918, 1.897], [-1.519, 8.726, 1.897], [1.519, 2.918, 1.897], [0.0, 2.961, 2.931], [-3.038, 2.961, 2.931], [-3.038, 8.769, 2.931], [0.0, 5.772, 3.02], [-3.038, 5.772, 3.02], [-3.038, 11.58, 3.02], [1.519, 5.814, 4.054], [-1.519, 5.814, 4.054], [-4.557, 5.814, 4.054], [0.0, 2.826, 4.864], [0.0, 8.634, 4.864], [-3.038, 8.634, 4.864], [-4.557, 7.424, 4.931], [-1.519, 1.616, 4.931], [-1.519, 7.424, 4.931], [1.52, 4.224, 5.041], [-1.518, 4.224, 5.041], [-1.518, 10.032, 5.041], [-3.034, 8.85, 6.864], [-3.036, 3.042, 6.864], [0.002, 3.042, 6.866], [0.002, 5.626, 6.955], [-3.034, 5.627, 6.95], [-3.034, 11.436, 6.957], [1.522, 4.429, 7.054], [-1.517, 4.427, 7.058], [-4.553, 4.429, 7.056], [-3.034, 7.244, 7.79], [0.005, 1.438, 7.796], [0.004, 7.245, 7.793], [-1.516, 7.279, 8.813], [1.522, 7.283, 8.814], [-4.55, 7.281, 8.814], [1.521, 4.327, 9.012], [-1.518, 4.329, 9.021], [-1.505, 10.136, 9.015], [-3.03, 10.148, 10.058], [0.004, 4.343, 10.072], [-3.033, 4.346, 10.089], [-4.549, 7.252, 10.71], [-1.514, 7.256, 10.706], [1.522, 7.265, 10.707], [-3.032, 5.998, 10.961], [0.014, 0.19, 10.923], [0.003, 5.997, 10.941], [0.002, 8.512, 10.978], [0.005, 2.703, 10.972], [-3.031, 8.512, 10.966], [1.72, 4.604, 13.528], [-1.535, 10.214, 15.144], [1.498, 7.375, 15.172], [-0.688, 5.074, 15.551], [-3.654, 7.897, 15.511], [-1.011, 7.739, 16.088], [1.997, 4.77, 16.131], [-2.426, 9.299, 17.6], [0.636, 6.405, 17.594], [-1.896, 6.756, 18.537], [1.104, 3.846, 18.501], [3.373, 6.244, 17.816], [0.275, 9.115, 18.008], [0.938, 6.58, 20.586], [-2.169, 9.529, 20.544], [-1.351, 4.23, 21.24], [-4.374, 7.135, 21.226], [-1.62, 6.972, 21.442], [1.364, 4.037, 21.516], [0.013, 5.634, 23.136], [-3.017, 8.535, 23.117], [-0.277, 8.365, 23.336], [2.759, 5.463, 23.343], [-2.52, 6.006, 24.082], [0.516, 3.094, 24.091], [0.318, 5.868, 26.061], [-2.721, 8.769, 26.049]]}}], "notes_on_the_results": {"notes": ["at electron barriers under 0.31 eV the Fermi level is inside r²SCAN's own conduction band, whose electrons may hold the barrier up", "the valence edge is the highest level on the k-mesh, without spin–orbit coupling, so the gap and the hole barrier may be a little over this method's converged values"]}, "run_times": ["structure search with the learned potential PET-MAD, 5 runs (156 to 214 atoms): 531 to 953 s each on 16 vCPUs (AMD EPYC, Intel Xeon).", "r²SCAN relaxation, 4 runs (156 to 214 atoms): 170 to 524 s each on 16 vCPUs (AMD EPYC, Intel Xeon).", "r²SCAN single point (214 atoms): 447 s on 60 vCPUs (AMD EPYC).", "r²SCAN single point (214 atoms): 192 s on 60 vCPUs (Intel Xeon).", "r²SCAN single point, 2 runs (156 to 157 atoms): 248 to 297 s each on 16 vCPUs (Intel Xeon)."]}